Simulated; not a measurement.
{"formula": "ZnMnS2", "space_group": "R3m", "property": "band gap", "method": {"name": "HSE06, without phonons or spin–orbit coupling", "program": "dft", "known_error": "In our tests on eight chalcogenides of divalent manganese, HSE06 missed the measured gap by 0.3 eV on average, and was about 1 eV too narrow in the one oxide."}, "notes": ["Whether the gap is direct is judged in the zone of the magnetic cell, which is 4 times as large as the crystal's primitive cell and folds its bands.", "Excitations within a partly filled d shell can absorb light far below this gap.", "The remaining notes are on the crystal's structure and ground state.", "r²SCAN can choose the wrong magnetic order, or give one to a crystal that really has none."], "caution": "The crystal's structure or ground state is in some doubt; see the notes after the results.", "values": {"band_gap_eV": 3.12, "gap_type": "indirect", "least_direct_gap_eV": 3.16}, "structure": {"cell": {"a": 3.85, "c": 19.146}, "sites": [["Zn", "3a", 0, 0, 0], ["Mn", "3a", 0, 0, 0.4995], ["S", "3a", 0, 0, 0.3733], ["S", "3a", 0, 0, 0.8779]], "relaxed_in": "r²SCAN", "starting_structure": "a calculated one from the Alexandria database"}, "ground_state": {"method": "r²SCAN", "program": "dft", "energy_above_hull_meV_per_atom": 16, "band_gap_eV": 2.22, "magnetic_order": "antiferromagnetic"}, "notes_on_the_results": {"notes": ["The remaining notes are on the crystal's structure and ground state.", "A non-collinear magnetic order, of which none was calculated, is likely to be lower.", "In its magnetic order, a distortion shifts atoms by up to 0.02 Å, which is averaged out in the structure that is given."]}, "run_times": {"this_property": ["HSE06 single point with band energies (16 atoms, 3×3×3 k-mesh, bands at 6 k-points, spin-polarised): 2.4 min on 16 vCPUs (Intel Xeon)."]}}